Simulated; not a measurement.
{"formula": "InF3", "space_group": "Pnma", "property": "electric field gradients and quadrupole couplings", "method": {"name": "r²SCAN", "program": "dft", "known_error": "In our tests on 74 crystals, 83 quadrupole couplings of various elements lay typically 10% from the measured ones, and within 25% four times in five, though small ones can be far off."}, "notes": ["The gradients are for atoms at rest. Vzz is the tensor's principal value of largest size. A coupling is the size of eQVzz/h, for the isotope's tabulated quadrupole moment Q (Stone, IAEA, INDC(NDS)-0833, 2021). A site's number counts its element's sites in the structure's order.", "Spin–orbit coupling is left out, which can move the gradients at and beside In. In our tests it moved some heavy elements' by next to nothing, and Bi's in Bi₂Se₃ by over half.", "The remaining notes are on the crystal's structure and ground state.", "The gap of a halide in r²SCAN is typically 25 to 35% too narrow, by our tests."], "structure": {"cell": {"a": 5.738, "b": 7.929, "c": 5.443}, "sites": [["In", "4a", 0, 0, 0], ["F", "4c", 0.025, 0.25, 0.1111], ["F", "8d", 0.1962, 0.0551, 0.69]], "relaxed_in": "r²SCAN", "starting_structure": "a calculated one from the Alexandria database"}, "values": {"sites": {"In": {"Vzz_1e21_V_per_m2": -0.65, "asymmetry": 0.1, "Vzz_axis": "at 46° to its shortest bond (to F)", "isotope": "115In", "quadrupole_coupling_size_MHz": 12.2, "highest_NQR_line_MHz": 2.03}, "F1": {"Vzz_1e21_V_per_m2": 12.4, "asymmetry": 0.22}, "F2": {"Vzz_1e21_V_per_m2": 12.4, "asymmetry": 0.21}}}, "ground_state": {"method": "r²SCAN", "program": "dft", "energy_above_hull_meV_per_atom": 0, "magnetic_order": "none"}, "notes_on_the_results": {"notes": ["Among the atoms of In, Vzz lies along 4 different directions.", "By Löwdin's projections, In's p orbital along the axis of Vzz holds 0.31 electrons, and the two across it 0.30 each on average. These counts move charge from anions to cations, so they compare only between sites with like neighbours, and to about 0.03 electron. In our tests an imbalance of under 0.2 electron followed the gradient poorly."]}, "run_times": {"this_property": ["r²SCAN single point with electric field gradients (16 atoms, 150 k-points): 15 s on 4 vCPUs (AMD EPYC).", "r²SCAN single point (16 atoms, 150 k-points): 21 s on 4 vCPUs (AMD EPYC).", "Together these used 2.4 vCPU-minutes."]}}